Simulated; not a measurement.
{"formula": "NaSmP4O12", "space_group": "P2_1/c", "property": "effective masses", "method": {"name": "r²SCAN without spin–orbit coupling or phonons, as the bare bands' conductivity masses, averaged over each edge's carriers at 300 K", "program": "Our DFT code and BoltzTraP2 26.3.1"}, "notes": ["A carrier's mass is the harmonic mean over directions.", "The distance to the next band is the least at one k-point, among the states within 0.1 eV of the edge.", "Real 4f levels, which are left out, can lie within the gap, and then take the place of a band edge.", "Values are capped at 50 mₑ. A heavier mass is only rough, and the interpolation's noise can make it far too light.", "Coordinates of k are in the reciprocal axes of the conventional cell.", "The remaining notes are on the crystal's structure and ground state.", "Sm is calculated as trivalent, with its 4f electrons held in the core, so their moment and levels are left out. Its PAW file is pslibrary's, regenerated with an added f projector that was set by agreement with VASP.", "Sm's empty 4f level may really lie below the conduction band, and narrow the gap.", "The gap in r²SCAN is usually too narrow, unless a real 4f level lies inside it."], "caution": "Some of these results are doubtful; see the notes after them.", "values": {"electron_mass_mₑ": 0.61, "electron_masses_by_direction_mₑ": {"along b": 0.63, "across that direction": 0.6}, "electron_density_of_states_mass_mₑ": 0.59, "effective_density_of_conduction_states_at_300_K_per_cm3": 1.1e+19, "conduction_bottom_at": "Γ", "distance_to_the_next_conduction_band_eV": 0.37, "hole_mass_mₑ": 8.7, "hole_masses_by_direction_mₑ": {"normal to the ab plane": 4.2, "along b": 11, "along a": "over 50"}, "hole_density_of_states_mass_mₑ": 10, "effective_density_of_valence_states_at_300_K_per_cm3": 8.4e+20, "valence_top_at": "near k = (0.29, 0, −0.3)", "distance_to_the_next_valence_band_eV": 0.0}, "structure": {"cell": {"a": 7.195, "b": 13.088, "c": 12.145, "beta": 125.75}, "sites": [["Na", "4e", 0.0635, 0.2221, 0.0641], ["Sm", "4e", 0.4626, 0.2181, 0.9765], ["P", "4e", 0.006, 0.6015, 0.2574], ["P", "4e", 0.1147, 0.6149, 0.7356], ["P", "4e", 0.3418, 0.6285, 0.1954], ["P", "4e", 0.4279, 0.0902, 0.6983], ["O", "4e", 0.0747, 0.5132, 0.7896], ["O", "4e", 0.0936, 0.1468, 0.8985], ["O", "4e", 0.0953, 0.6252, 0.1672], ["O", "4e", 0.1913, 0.6085, 0.4059], ["O", "4e", 0.2019, 0.1659, 0.2943], ["O", "4e", 0.2167, 0.6892, 0.849], ["O", "4e", 0.299, 0.5804, 0.7093], ["O", "4e", 0.3237, 0.7113, 0.1052], ["O", "4e", 0.343, 0.1618, 0.5827], ["O", "4e", 0.3498, 0.522, 0.1337], ["O", "4e", 0.3589, 0.11, 0.7906], ["O", "4e", 0.476, 0.1329, 0.1562]], "relaxed_in": "r²SCAN", "starting_structure": "a measured one from the Crystallography Open Database"}, "ground_state": {"method": "r²SCAN", "program": "our DFT code", "energy_above_hull_meV_per_atom": 0, "magnetic_order_without_4f_moments": "none"}, "notes_on_the_results": {"notes": ["The valence band comes within 0.02 eV of its top at Γ too.", "Holes, whose edge lies at a point near k = (0.29, 0, −0.3): 4.23 mₑ normal to the ab plane, 10.8 along b and 61 along a, with a harmonic mean of 8.69. Their band comes within 0.02 eV of that edge at Γ, where the gap counts as direct. Their density-of-states mass, with all bands and valleys, is 10.4 mₑ. At the edge's own wavevector, the next band lies 0.02 eV lower. Among the states within 0.1 eV of the edge, that vertical distance falls to zero."], "on_the_method": {"known_error": "We have no test on bands as narrow as its holes', whose masses depend strongly on the functional, and whose real carriers often hop as small polarons."}}, "run_times": {"this_property": ["Our DFT code, r²SCAN single point with band energies, 7 runs (72 atoms, 12 k-points): from 12 s (bands at 1 k-point) to 2.7 min (bands at 320 k-points) on 16 vCPUs (AMD EPYC), summing to 11 min.", "BoltzTraP2, band interpolation and Boltzmann transport (72 atoms, 17 bands, 393 irreducible k-points): 16 s on 4 vCPUs (AMD EPYC).", "Together these used 2.9 vCPU-hours."]}}